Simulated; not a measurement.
{"step": "MoO2Cl2* → MoOCl2* + O*", "covered_by": "N(CH3)2*, 5 in the cell, or 4.0 a nm²", "face": "tetragonal MoSi₂(112)", "about": "Part of a network of reactions for the thermal atomic layer deposition of MoSi2 on itself. The slab was cut from the crystal at rev-vdW-DF2's lattice (a = 3.215, c = 7.867 Å), and is 8.3 Å thick, with its lowest 57% of atoms held and Si outermost. In rev-vdW-DF2 it had the lowest surface energy of 19 endings of 9 low-index faces that aren't polar, each in its smallest cell, at chemical potentials midway between those of the film's equilibria with its two neighbouring solids. In rev-vdW-DF2's tests of this slab with Cl, CO and an adatom, a finer k-mesh than the energies' moved an energy of adsorption by up to 0.02 eV (1.8%), a wider cell (where the site was the same) by 0.03 eV (2.3%), and more held layers by 0.09 eV (7.4%), where the percentages are of those energies' mean size. Its outer atoms shift off their symmetric places, in patterns that lie within 0.02 eV a cell of one another. The film is taken to be this form of the crystal, though it may grow in another, or be amorphous.", "method": "Plane-wave PAW DFT in our DFT code. rev-vdW-DF2 made the structures and vibrations, from starts that learned potentials proposed, and r²SCAN+rVV10, optB88-vdW and RPBE are single points on those structures. optB88-vdW is close kin to rev-vdW-DF2, so their agreement shows little. RPBE has no dispersion, so it binds large fragments too weakly, to the slab and to each other. A star marks what is adsorbed. Energies are electronic, with no zero-point energy unless they say so. PET-MAD ran with D3 dispersion. The slab is Mo24Si60, with its lowest 48 atoms held, in a cell of 1.24 nm² by 25 Å, with a dipole correction. Its k-mesh is 2×2 shifted for structures and 3×3 for energies, which are extrapolated from a Gaussian smearing of 0.2 eV. Each energy had a search for lower electronic states. rev-vdW-DF2's also tested for a magnet, and the other methods have spin only where it found one. In a bond or a structure the slab's atoms are marked (s) and the layer's (l), and z is from the slab's highest atom under the layer alone. Atoms count as bonded within 1.22 times the sum of their covalent radii plus 0.1 Å, and hollows of different stacking aren't told apart. Wavenumbers are with the slab held still, so by the reduced mass the stretch of a bond to one of its atoms is too low, by up to about half where that atom is much the lighter. The layer is held still too, so the stretch of a heavy atom's bond to one of its light atoms can be several times too low. The layer's copies are spectators, and whatever the equation names is added to them. Every structure has that same count, which stay whole on the slab but are arranged anew, and its energy is taken against the layer alone, as its own search arranged it, which needn't be the lowest way. What is added can squeeze the spectators into the rest of a small cell, which can cost more than on a wide face at this coverage. Only a metal atom that is added, bare or in a complex, may bond to spectators, and not if one of its ligands is their like. Any other bond to one counts as another species, and so as another step. Whether such a layer would form, or last at a process's temperature, isn't tested here. Each reactant and product is at its lowest found, in a cell of its own with the whole layer. But MoO2Cl2* was sought by landing the free molecule, so a lower form may lie behind a barrier. A path may pass through such a form, and the values still count from the given one.", "the_layer_alone_in_rev-vdW-DF2": {"copies_by_their_bonds": {"N to 1 Si": 5}}, "search": "The learned potential PET-MAD began 18 scans and 40 guesses with the bonds half made, tried tops in 64 further arrangements of the spectators, and refined the lowest. A further search put DFT's top on the clean face among the spectators. DFT tried only the lowest few paths, and a lower one may exist. Moves between sites, of the spectators too, are taken to be faster than the step.", "known_errors": ["Against 15 barriers of small molecules on Ru, Rh, Ir and NiAl, derived from measurements (three are those of functionals that match molecular beams, one of them RPBE), the mean absolute error was 0.41 eV (46% of the mean size) in rev-vdW-DF2, 0.50 (55%) in r²SCAN+rVV10, 0.35 (39%) in optB88-vdW and 0.16 (18%) in RPBE. On average rev-vdW-DF2 put the 7 from the gas 0.56 eV (77%) too low, the 5 splittings on the surface 0.29 eV (31%) too low and the 3 recombinations 0.28 eV (22%) too high. In rev-vdW-DF2, 29 differences between them of over 0.2 eV (0.87 on average) were 58% off, and 86% had the right sign. So rev-vdW-DF2 missed our pass mark (0.2 eV and 25%, with differences under 50% off and 85% right in sign). RPBE met it. Trends between faces are barely tested. No measured case had a halogen, a precursor or a large ligand, or was on Mo or a silicide.", "In all 26 whole reactions that were checked against tabulated enthalpies (of metal halides, carbonyls and RuO₄), all four methods put the way from the gaseous precursor to the film too far uphill, by a mean 1.6 to 1.9 eV a molecule (47% to 57% of the mean size). Their spread doesn't show this error, and how it's shared among the steps is unknown.", "That check is of clean faces. Among spectators only two values were checked, water's binding among O on Ru and CO's barrier to burning among O on Rh (with 0.44 of a layer, against the measured 0.5), and the mean absolute error was 0.18 eV (20% of the mean size) in rev-vdW-DF2, 0.33 (37%) in r²SCAN+rVV10, 0.18 (21%) in optB88-vdW and 0.27 (30%) in RPBE. These are too few for a pass.", "A lower arrangement may exist. A fragment that is no step's reactant has seldom had such a start.", "Of 161 random states and tops on covered faces, a search twice as long from another seed found one lower by over 0.1 eV for 29 (18%), by 1.12 eV at most, and only a higher one for 25. It found one for 1 of the 2 that had none.", "In 14 random cases with no spin in the narrower cells, VASP's r²SCAN+rVV10 gave the saddles' heights over their two ends within 0.008 eV of this program's on average (1.0% of their mean size), and 0.04 eV at worst."], "outcome": "The top is a saddle that was converged on DFT's forces, with a negative curvature along its mode. DFT relaxations from its two sides gave the structures before and after it. Those could stop at 0.05 eV/Å, so either may be a shelf and no true minimum.", "top_above_the_reactants_eV": {"covered": {"rev-vdW-DF2": 0.28, "r²SCAN+rVV10": 0.25, "optB88-vdW": 0.27, "RPBE": 0.28, "range": "0.03 eV, 11% of their mean size (0.03 eV without RPBE)"}, "clean": {"rev-vdW-DF2": 0.39, "r²SCAN+rVV10": 0.17, "optB88-vdW": 0.47, "RPBE": 0.52}}, "top_above_the_free_molecule_eV": {"covered": {"rev-vdW-DF2": -2.38, "r²SCAN+rVV10": -3.01, "optB88-vdW": -2.54, "RPBE": 0.18, "range": "3.19 eV, 157% of their mean size (0.63 eV without RPBE)", "signs": "differ, but only by RPBE's"}, "clean": {"rev-vdW-DF2": -2.57, "r²SCAN+rVV10": -3.07, "optB88-vdW": -2.55, "RPBE": -0.88}}, "rise_of_the_top_from_the_clean_face_eV": {"rev-vdW-DF2": 0.19, "r²SCAN+rVV10": 0.07, "optB88-vdW": 0.01, "RPBE": 1.05, "range": "1.04 eV, 315% of their mean size (0.18 eV without RPBE)", "signs": "too near zero to tell"}, "rates": {"about": "By transition-state theory, at kT/h over the highest in free energy of the top and the two sides, with no tunnelling, diffusion or count of equivalent paths. Where two fragments meet, a constant is per site, and is to be multiplied by both coverages. The adsorbate's atoms vibrate harmonically on a rigid slab, with imaginary modes and those under 50 cm⁻¹ raised to that, which understates the entropy of what is loosely bound. They leave out the layer's own vibrations and the entropy of its arrangements. The products apart have no energy here, so no rise to them is counted.", "°C": [200, 300, 400], "forward": {"rev-vdW-DF2_zero_point_change_to_the_top_eV": -0.02, "rev-vdW-DF2_prefactor_over_the_top_at_300_°C_per_s": "7.2e+12", "log10_rate_constant_per_s": {"rev-vdW-DF2": [10.1, 10.6, 11.0], "r²SCAN+rVV10": [10.3, 10.8, 11.1], "optB88-vdW": [10.1, 10.6, 11.0], "RPBE": [10.0, 10.6, 10.9], "range": [0.3, 0.2, 0.2], "range_without_RPBE": [0.2, 0.2, 0.1]}}, "from_the_gas": {"about": "Of an ideal gas that is trapped at every collision, and then either leaves or takes this step, on 15 sites a nm². It assumes a free way to where the path begins, which may be a ready hole in the layer, so the real chance may be orders of magnitude lower.", "collisions_per_site_and_s_at_10_Pa": [5700.0, 5200.0, 4800.0], "log10_chance_per_collision_if_the_way_in_is_free": {"rev-vdW-DF2": [0.0, 0.0, 0.0], "r²SCAN+rVV10": [0.0, 0.0, 0.0], "optB88-vdW": [0.0, 0.0, 0.0], "RPBE": [-8.8, -8.3, -7.9], "range": [8.8, 8.3, 7.9], "range_without_RPBE": [0.0, 0.0, 0.0]}}}, "in_rev-vdW-DF2": {"apart": {"MoO2Cl2*": "Mo to 2 Mo and 5 Si; Cl to 1 Si; O to 1 Mo and 1 Si; O to 2 Si"}, "along_the_path": {"before": {"eV_against_the_top_on_the_structures_mesh": -0.26, "parting_Mo1–O5_Å": 2.19, "bonded": "Mo to 2 Mo and 5 Si; Cl to 1 Si; O to 1 Mo and 1 Si; O to 2 Si"}, "top": {"eV_against_the_top_on_the_structures_mesh": 0.0, "parting_Mo1–O5_Å": 2.43, "bonded": "Mo to 2 Mo and 5 Si; Cl to 1 Si; O to 1 Mo and 1 Si; O to 2 Si"}, "after": {"eV_against_the_top_on_the_structures_mesh": -0.72, "parting_Mo1–O5_Å": 3.14, "bonded": "Mo to 2 Mo and 4 Si; Cl to 1 Si; O to 1 Mo and 1 Si; O to 1 Mo and 2 Si"}}, "at_the_top": {"bonds_to_the_slab_Å": {"Mo1–Si(s)": [2.53, 2.54, 2.61, 2.65, 3.04], "Mo1–Mo(s)": [3.02, 3.22], "Cl2–Si(s)": [2.21], "O4–Si(s)": [1.7], "O4–Mo(s)": [2.08], "O5–Si(s)": [1.72, 1.74]}, "own_bonds_Å": {"Mo1–Cl2": 2.62, "Mo1–Cl3": 2.41, "Mo1–O4": 2.17, "Mo1–O5": 2.43}, "bader_charge_e": -3.2, "bader_charges_e": {"Mo1": 0.93, "Cl2": -0.66, "Cl3": -0.58, "O4": -1.35, "O5": -1.54}, "work_function_eV": {"the_layer_alone": 3.76, "with_it": 4.23}, "wavenumbers_cm-1": "170i 99 121 140 150 180 187 191 273 299 346 385 453 622 680", "to_the_nearest_spectators_Å": ["Cl3–H(l) 2.51", "Cl2–H(l) 2.61", "Cl3–H(l) 2.67"], "structure_Å": "Mo1 0.00 0.00 0.56; Cl2 -2.06 0.72 2.01; Cl3 0.91 -0.01 2.79; O4 1.44 -1.61 0.37; O5 -1.02 -2.19 0.79; Si(s) 0.06 -0.17 -1.96; Mo(s) 2.47 -0.90 -1.29; Mo(s) -0.72 2.24 -1.32; Si(s) 1.66 1.52 -0.62; Si(s) -1.69 -1.56 -0.67; Si(s) 0.52 -3.00 0.69; Si(s) -2.43 0.76 -0.16; H(l) -0.10 2.29 2.61; H(l) -4.18 -0.80 1.79; H(l) 3.50 -0.29 3.35"}}, "doubts": ["The barrier to getting through the layer from the gas has no estimate here, and may be what limits this step.", "Some of these results are doubtful; see the notes after them."], "notes_on_the_results": {"doubts": ["MoO2Cl2*, with the layer, moves an atom of the slab by about 1.34 Å, so it doesn't simply lie on the face as that was cut.", "On PET-MAD 9 of 56 starts of MoO2Cl2* broke up, so it may split where it reaches the slab, as most of those starts put it in a ready hole in the layer. Its state is only the lowest that stayed whole.", "In rev-vdW-DF2 1 of 5 starts of MoO2Cl2* on the clean face didn't stay as they were. The lowest of those became MoOCl2* + O*, 0.07 eV below the given state, which may be short-lived.", "The top, with the layer, moves an atom of the slab by about 1.18 Å, so it doesn't simply lie on the face as that was cut."]}, "run_times": ["a search for a fragment's layers with the learned potential PET-MAD (165 atoms): 3,953 s on 16 vCPUs (AMD EPYC).", "anneals by molecular dynamics, and relaxations with a learned potential, and not DFT (129 atoms): 100 s on one shared H100.", "relaxations with a learned potential, and not DFT (129 atoms): 2 s on one shared H100.", "rev-vdW-DF2 relaxation of a slab in our DFT code, 5 runs (129 atoms): 148 to 220 s each on 16 vCPUs (AMD EPYC).", "rev-vdW-DF2 single point on a slab in our DFT code, with a search for lower electronic states, 3 runs (129 to 134 atoms): 66 to 322 s each on 16 vCPUs (AMD EPYC, Intel Xeon).", "a search for a fragment's poses with the learned potential PET-MAD (89 atoms): 1,492 s on 16 vCPUs (AMD EPYC).", "a search for a step's saddles with the learned potential PET-MAD, 3 runs (89 to 134 atoms): 1,673 to 1,883 s each on 16 vCPUs (AMD EPYC, Intel Xeon).", "a search for a fragment's poses among spectators with the learned potential PET-MAD (134 atoms): 2,285 s on 16 vCPUs (Intel Xeon).", "rev-vdW-DF2 search for a saddle and its ends in our DFT code, with the learned potential PET-MAD choosing the steps, 3 runs (134 atoms): 994 to 1,438 s each on 16 vCPUs (Intel Xeon).", "r²SCAN+rVV10 single point on a slab in our DFT code, with a search for lower electronic states, 2 runs (129 to 134 atoms): 215 to 216 s each on 16 vCPUs (AMD EPYC, Intel Xeon).", "optB88-vdW single point on a slab in our DFT code, with a search for lower electronic states, 2 runs (129 to 134 atoms): 39 to 65 s each on 16 vCPUs (AMD EPYC).", "RPBE single point on a slab in our DFT code, with a search for lower electronic states, 2 runs (129 to 134 atoms): 40 to 55 s each on 16 vCPUs (AMD EPYC).", "rev-vdW-DF2 force constants of an adsorbate by finite differences in our DFT code (134 atoms): 358 s on 16 vCPUs (AMD EPYC)."]}